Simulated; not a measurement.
{"formula": "Cs2Li2ZnF6", "space_group": "R-3m", "property": "refractive index and optical absorption", "method": {"name": "r²SCAN by independent particles, moved to HSE06's gap, without excitons, local fields, phonons or spin–orbit coupling", "program": "dft", "known_error": "In our tests on 54 crystals with direct gaps over 1.2 eV, it missed the refractive index measured below the gap by 3% on average, while Abbe numbers were about a quarter too high, and absorption near the edge was often only half the measured."}, "notes": ["The onsets rest on HSE06's gap, which is too narrow in such halides, and leave out excitons, which lower a real edge and so take back part of that error. In our tests on five, that gap lay from 1.5 eV under the measured edge of absorption to 0.3 above it.", "The remaining notes are on the crystal's structure and ground state.", "The gap of a halide in r²SCAN is typically 25 to 35% too narrow, by our tests."], "structure": {"cell": {"a": 5.973, "c": 17.138}, "sites": [["Cs", "6c", 0, 0, 0.2232], ["Li", "6c", 0, 0, 0.4059], ["Zn", "3a", 0, 0, 0], ["F", "18h", 0.1616, 0.8384, 0.0698]], "relaxed_in": "r²SCAN", "starting_structure": "a calculated one from the Alexandria database"}, "values": {"refractive_index_at_long_wavelengths": 1.48, "electronic_permittivity": 2.19, "refractive_index_at_589_nm": 1.49, "refractive_index_at_589_nm_by_polarisation": {"across c": 1.48, "along c": 1.5}, "birefringence_at_long_wavelengths": 0.011, "birefringence_at_589_nm": 0.012, "abbe_number": 90, "onset_of_direct_absorption_at_1_per_μm_eV": 8.7, "onset_above_band_gap_eV": 0.86, "onset_of_direct_absorption_at_10_per_μm_eV": 9.13, "direct_absorption_at_589_nm_per_μm": 0, "efficiency_of_an_ideal_solar_cell_0.5_μm_thick_by_direct_absorption_percent": 0.0}, "ground_state": {"method": "r²SCAN", "program": "dft", "energy_above_hull_meV_per_atom": 64, "magnetic_order": "none"}, "notes_on_the_results": {"notes": ["Every transition is moved up by 1.64 eV, which makes the least direct gap 7.85 eV, as in HSE06. That is also its band gap, to within 0.02 eV.", "The transition across r²SCAN's least direct gap, at Γ, is forbidden or nearly so: its Kane energy 2|p|²/m is under 0.01 eV. The first transition at that point whose mean Kane energy is 1 eV or more lies 0.89 eV higher.", "Direct absorption that is under 1 per μm, but can still matter in a thick piece, begins at the least direct gap of 7.85 eV.", "Some polarisation reaches 1 per μm at 8.62 eV, and at 8.71 eV all of them do, a spread of 0.09 eV. By axis, it is first reached at 8.71 eV across c and 8.62 eV along c.", "Up to 15 eV, the mean ε₂, smoothed by 0.1 eV, has peaks of 0.94 at 9.8 eV, 1.7 at 10.8 eV, 2.0 at 12.1 eV and 1.9 at 14.3 eV.", "The remaining notes are on the crystal's structure and ground state.", "The crystal's relaxation began in space group C2/m with 11 atoms in the primitive cell, and ended within 0.03 Å of the higher symmetry of space group R-3m."]}, "run_times": {"this_property": ["HSE06 single point with band energies (11 atoms, 36 k-points, bands at 4 k-points): 18 s on 16 vCPUs (Intel Xeon).", "r²SCAN single point with independent-particle optics (11 atoms, 100 k-points, 79 bands, k·p interpolation between the k-points): 46 s on 4 vCPUs (Intel Xeon).", "r²SCAN single point with independent-particle optics (11 atoms, 100 k-points, 1 k-point for the optics, 25 empty bands): 17 s on 4 vCPUs (Intel Xeon).", "Together these used 9.0 vCPU-minutes."]}}